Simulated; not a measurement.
{"formula": "Ca3Ir2Ge2", "space_group": "Pbcm", "property": "Bader charges", "method": {"name": "r²SCAN, with Bader's analysis of the density", "program": "our DFT code", "known_error": "In our tests on over 100 crystals, our DFT code's and VASP's mean charges of an element differed by 0.01 e in the median, and by about 0.3 e at most, in perchlorates, where our DFT code's match a calculation with all the electrons."}, "notes": ["Sites are numbered by element in the order of the structure's list, and are given only where an element's atoms differ by 0.05 e or more.", "A Bader charge is not an oxidation state: in a salt it's usually smaller, and in an alloy it also counts how the atoms share the space.", "Our own script averages the atoms' charges, and gives any maximum of the density on a bond between two like atoms of a non-metal or metalloid to those atoms.", "Electrons between the atoms, as in an electride, count as an atom's unless the density has a maximum there.", "The values leave out spin–orbit coupling."], "values": {"mean_charges_e": {"Ca": 1.36, "Ir": -1.48, "Ge": -0.57}, "charges_of_unlike_sites_e": {"Ge1": -0.11, "Ge2": -1.02}, "mean_basin_volumes_Å3": {"Ca": 14.2, "Ir": 28.9, "Ge": 25.3}}, "structure": {"cell": {"a": 5.739, "b": 7.787, "c": 13.497}, "sites": [["Ca", "4d", 0.1295, 0.2331, 0.25], ["Ca", "8e", 0.3616, 0.6093, 0.5988], ["Ir", "8e", 0.1395, 0.5259, 0.0914], ["Ge", "4c", 0.0982, 0.25, 0], ["Ge", "4d", 0.349, 0.5806, 0.25]], "relaxed_in": "r²SCAN", "starting_structure": "a calculated one from the Alexandria database"}, "ground_state": {"method": "r²SCAN", "program": "our DFT code", "energy_above_hull_meV_per_atom": 0, "magnetic_order": "none"}, "run_times": {"this_property": ["Our DFT code, r²SCAN single point with Bader charges (28 atoms, 150 k-points): 60 s on 16 vCPUs (Intel Xeon)."]}}